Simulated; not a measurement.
{"material": "YH₂ on diamond(001)", "family": "contacts to diamond", "design": {"semiconductor": "diamond", "face": "(001)", "contact": "YH2", "termination": null}, "name": "YH₂ on diamond(001)", "semiconductor": "diamond", "semiconductor_face": "(001)", "contact": "YH2", "contact_structure": "relaxed from COD 9009050", "contact_space_group": "Fm-3m", "spin": "none, so any magnetic order is left out", "terminating_element": null, "segregated_element": null, "method": "Periodic cells of alternating semiconductor and contact, each with two interfaces and its own orientation of the contact, which takes the strain. The learned potential PET-MAD chose each cell's endings and arrangement. Our DFT code then relaxed all but the semiconductor's middle in r²SCAN (PAW, 480 eV). A barrier joins r²SCAN's Fermi level to the bulk's HSE06 band edges through the electrostatic potential in that middle, with spin–orbit coupling in the valence edge. It and the interface energy are means of the cell's two interfaces. The interface energy is against the bulk semiconductor and the strained contact, whose strain energy is the learned potential's, at the chemical potentials given, which are in the middle of any range that is left free, and against the pure element for any added atoms. That with no reservoir has each cell at the potentials that favour it least, of those that the two crystals allow. A relaxation has settled once its forces are under 0.12 eV/Å and the next step promises under 0.03 eV, or once they are under 0.35 eV/Å and two steps have gained under 0.03 eV.", "check_against_measurements": {"summary": "This method failed its comparison with measurements on such contacts. Against published hole barriers of 38 contacts on bare or terminated diamond, it was 0.62 eV off (root mean square), and 0.31 eV too high on average. The difference between two contacts or terminations was 0.66 eV off, which ties with the 0.67 eV of predicting none. Compounds and interface energies are unchecked. That comparison came before terminated faces were made to keep their order, and a rerun of most of those cases was no better. The calculated gap is 5.30 eV, against a measured 5.47 (as quoted by Baumann and Nemanich, Journal of Applied Physics 83, 2072, 1998). So these values are this method's, and aren't known to be a real contact's.", "properties": {}}, "notes": ["every interface is clean and at 0 K; the search lets the outer 3 to 4 Å of each crystal mix, which for a reactive metal can take up most or all of the contact, as that may be only 11 Å thick", "the search is short and can miss the lowest arrangement, and the barriers have no image lowering or band bending", "the k-mesh is shifted to leave out the zone's centre, so states at a band's very edge aren't sampled; a negative barrier means that the Fermi level lies in the band, and its size is rough", "VASP supplied the band edges' small steps from the k-mesh to the true extrema, and the spin–orbit shift"], "caution": "Some of these results are doubtful; see the notes after them.", "electron_barrier_eV": 4.33, "hole_barrier_eV": 0.96, "hse06_band_gap_eV": 5.3, "interface_energy_J_per_m2": 2.81, "interface_energy_with_no_reservoir_J_per_m2": 3.45, "values_are": "means over the cells", "cells_without_a_result": 0, "barrier_standard_error_eV": 0.42, "barrier_standard_error_is": "from these cells' scatter", "chemical_potentials_against_the_elements_eV": {"C": 0.0, "Y": -1.22, "H": -0.61}, "cells": [{"contact_face": "(100)", "contact_strains_percent": [-3.2, -3.2], "area_angstrom2": 25.4, "formula": "C84H20Y12", "electron_barrier_eV": 4.75, "hole_barrier_eV": 0.54, "interface_energy_J_per_m2": 2.66, "k_mesh": [6, 6, 1], "largest_force_eV_per_angstrom": 0.347, "relaxation_settled": true, "thickest_mixed_layer_angstrom": 0.0, "contact_atoms": 32, "contact_atoms_over_3.6_angstrom_from_the_semiconductors": 20, "structure_from_the_learned_potential": {"lattice_angstrom": [[5.035, 0.0, 0.0], [0.0, 5.035, 0.0], [0.012, 2.509, 34.774]], "species": ["Y", "Y", "H", "H", "H", "H", "Y", "Y", "C", "C", "C", "C", "C", "C", "C", "C", "C", "C", "C", "C", "C", "C", "C", "C", "C", "C", "C", "C", "C", "C", "C", "C", "C", "C", "C", "C", "C", "C", "C", "C", "C", "C", "C", "C", "C", "C", "C", "C", "C", "C", "C", "C", "C", "C", "C", "C", "C", "C", "C", "C", "C", "C", "C", "C", "C", "C", "C", "C", "C", "C", "C", "C", "C", "C", "C", "C", "C", "C", "C", "C", "C", "C", "C", "C", "C", "C", "C", "C", "C", "C", "C", "C", "Y", "Y", "H", "H", "H", "H", "Y", "Y", "H", "H", "H", "H", "Y", "Y", "H", "H", "H", "H", "Y", "Y", "H", "H", "H", "H"], "cartesian_positions_angstrom": [[5.031, 0.003, -13.364], [2.514, 2.522, -13.356], [3.731, 3.817, -12.032], [1.3, 3.82, -12.036], [1.3, 1.221, -12.038], [3.729, 1.223, -12.035], [5.038, 2.514, -10.702], [2.52, -0.001, -10.379], [0.844, 3.789, -8.843], [0.851, 1.249, -8.851], [4.184, 1.248, -8.838], [4.177, 3.789, -8.845], [3.871, 2.521, -8.027], [1.168, 2.516, -8.022], [3.87, 0.0, -8.019], [1.168, 0.005, -8.024], [2.523, 2.52, -7.209], [2.516, 5.037, -7.189], [-0.002, 2.52, -7.031], [5.04, 0.001, -7.021], [2.522, 3.78, -6.277], [2.524, 1.26, -6.28], [-0.002, 3.774, -6.176], [5.031, 1.264, -6.179], [3.766, 3.776, -5.335], [1.272, 1.267, -5.334], [1.271, 3.773, -5.334], [3.765, 1.254, -5.332], [1.266, 5.036, -4.452], [1.274, 2.522, -4.442], [3.763, 2.517, -4.444], [3.768, 5.031, -4.44], [2.518, 2.518, -3.561], [2.518, 0.0, -3.561], [0.0, 2.518, -3.561], [0.0, 0.0, -3.561], [2.518, 3.777, -2.67], [2.518, 1.259, -2.67], [0.0, 3.777, -2.67], [0.0, 1.259, -2.67], [3.777, 1.259, -1.78], [3.777, 3.777, -1.78], [1.259, 1.259, -1.78], [1.259, 3.777, -1.78], [3.777, 2.518, -0.89], [3.777, 5.036, -0.89], [1.259, 2.518, -0.89], [1.259, 5.036, -0.89], [0.0, 0.0, 0.0], [0.0, 2.518, 0.0], [2.518, 0.0, 0.0], [2.518, 2.518, 0.0], [0.0, 1.259, 0.89], [0.0, 3.777, 0.89], [2.518, 1.259, 0.89], [2.518, 3.777, 0.89], [1.259, 3.777, 1.78], [1.259, 1.259, 1.78], [3.777, 3.777, 1.78], [3.777, 1.259, 1.78], [1.259, 0.0, 2.67], [1.259, 2.518, 2.67], [3.777, 0.0, 2.67], [3.777, 2.518, 2.67], [2.518, 2.518, 3.561], [2.518, 0.0, 3.561], [5.036, 2.518, 3.561], [5.036, 0.0, 3.561], [2.516, 1.244, 4.452], [2.512, 3.791, 4.451], [-0.005, 3.792, 4.453], [0.001, 1.245, 4.453], [3.774, 1.245, 5.34], [1.257, 3.787, 5.339], [1.259, 1.244, 5.34], [3.768, 3.784, 5.342], [1.248, 2.516, 6.189], [3.778, 2.513, 6.19], [1.258, -0.002, 6.285], [3.769, 5.033, 6.285], [2.517, 2.518, 7.032], [-0.008, 2.518, 7.043], [2.514, 5.034, 7.202], [-0.006, 5.032, 7.219], [2.511, 1.352, 8.034], [2.52, 3.68, 8.036], [5.023, 3.681, 8.047], [5.03, 1.354, 8.044], [3.754, 1.672, 8.862], [1.27, 1.664, 8.867], [3.758, 3.369, 8.868], [1.268, 3.368, 8.857], [2.516, 5.035, 10.404], [5.034, 2.524, 10.719], [3.734, 1.216, 12.046], [1.297, 1.215, 12.046], [3.732, 3.825, 12.049], [1.296, 3.824, 12.05], [5.034, 5.036, 13.372], [2.517, 2.518, 13.379], [3.773, 1.259, 14.709], [1.26, 3.778, 14.708], [3.774, 3.777, 14.71], [1.26, 1.259, 14.709], [5.037, 2.516, 16.058], [2.519, 5.034, 16.059], [1.259, 1.258, 17.395], [3.78, 3.776, 17.395], [1.26, 3.774, 17.396], [3.78, 1.256, 17.396], [2.522, 2.514, 18.731], [5.04, 5.032, 18.732], [3.781, 1.258, 20.08], [1.264, 3.772, 20.081], [3.782, 3.771, 20.082], [1.264, 1.257, 20.081]]}, "structure_relaxed_in_r2scan": {"lattice_angstrom": [[5.035, 0.0, 0.0], [0.0, 5.035, 0.0], [-0.008, 2.525, 34.832]], "species": ["Y", "Y", "H", "H", "H", "H", "Y", "Y", "C", "C", "C", "C", "C", "C", "C", "C", "C", "C", "C", "C", "C", "C", "C", "C", "C", "C", "C", "C", "C", "C", "C", "C", "C", "C", "C", "C", "C", "C", "C", "C", "C", "C", "C", "C", "C", "C", "C", "C", "C", "C", "C", "C", "C", "C", "C", "C", "C", "C", "C", "C", "C", "C", "C", "C", "C", "C", "C", "C", "C", "C", "C", "C", "C", "C", "C", "C", "C", "C", "C", "C", "C", "C", "C", "C", "C", "C", "C", "C", "C", "C", "C", "C", "Y", "Y", "H", "H", "H", "H", "Y", "Y", "H", "H", "H", "H", "Y", "Y", "H", "H", "H", "H", "Y", "Y", "H", "H", "H", "H"], "cartesian_positions_angstrom": [[5.038, -0.006, -13.386], [2.52, 2.512, -13.384], [3.727, 3.81, -12.022], [1.313, 3.81, -12.023], [1.313, 1.214, -12.023], [3.727, 1.215, -12.022], [5.037, 2.512, -10.678], [2.519, -0.005, -10.313], [0.866, 3.778, -8.852], [0.868, 1.243, -8.852], [4.171, 1.25, -8.857], [4.17, 3.784, -8.857], [3.866, 2.516, -8.026], [1.179, 2.512, -8.021], [3.872, 0.002, -8.014], [1.176, -0.01, -8.012], [2.526, 2.514, -7.212], [2.522, 5.039, -7.193], [0.003, 2.52, -7.034], [5.042, 0.002, -7.028], [2.522, 3.776, -6.284], [2.519, 1.26, -6.274], [0.002, 3.78, -6.178], [5.038, 1.26, -6.178], [3.767, 3.777, -5.336], [1.269, 1.264, -5.335], [1.275, 3.774, -5.339], [3.769, 1.258, -5.332], [1.27, 5.037, -4.449], [1.271, 2.52, -4.444], [3.766, 2.52, -4.446], [3.764, 5.032, -4.443], [2.518, 2.518, -3.561], [2.518, 0.0, -3.561], [0.0, 2.518, -3.561], [0.0, 0.0, -3.561], [2.518, 3.777, -2.67], [2.518, 1.259, -2.67], [0.0, 3.777, -2.67], [0.0, 1.259, -2.67], [3.777, 1.259, -1.78], [3.777, 3.777, -1.78], [1.259, 1.259, -1.78], [1.259, 3.777, -1.78], [3.777, 2.518, -0.89], [3.777, 5.036, -0.89], [1.259, 2.518, -0.89], [1.259, 5.036, -0.89], [0.0, 0.0, 0.0], [0.0, 2.518, 0.0], [2.518, 0.0, 0.0], [2.518, 2.518, 0.0], [0.0, 1.259, 0.89], [0.0, 3.777, 0.89], [2.518, 1.259, 0.89], [2.518, 3.777, 0.89], [1.259, 3.777, 1.78], [1.259, 1.259, 1.78], [3.777, 3.777, 1.78], [3.777, 1.259, 1.78], [1.259, 0.0, 2.67], [1.259, 2.518, 2.67], [3.777, 0.0, 2.67], [3.777, 2.518, 2.67], [2.518, 2.518, 3.561], [2.518, 0.0, 3.561], [5.036, 2.518, 3.561], [5.036, 0.0, 3.561], [2.517, 1.243, 4.451], [2.512, 3.793, 4.45], [0.0, 3.788, 4.447], [-0.001, 1.246, 4.447], [3.778, 1.248, 5.344], [1.254, 3.786, 5.347], [1.256, 1.251, 5.341], [3.776, 3.786, 5.337], [1.253, 2.516, 6.188], [3.785, 2.519, 6.187], [1.26, 0.005, 6.287], [3.781, 5.031, 6.287], [2.52, 2.52, 7.032], [0.002, 2.52, 7.057], [2.521, 5.038, 7.202], [0.004, 5.034, 7.223], [2.509, 1.35, 8.027], [2.506, 3.689, 8.028], [5.026, 3.696, 8.043], [5.032, 1.341, 8.041], [3.763, 1.652, 8.873], [1.261, 1.655, 8.877], [3.758, 3.383, 8.874], [1.256, 3.387, 8.876], [2.51, 5.038, 10.328], [5.027, 2.521, 10.695], [3.728, 1.209, 12.036], [1.292, 1.209, 12.036], [3.728, 3.832, 12.037], [1.292, 3.832, 12.036], [5.028, 5.038, 13.394], [2.51, 2.52, 13.402], [3.76, 1.253, 14.732], [1.262, 3.788, 14.732], [3.76, 3.788, 14.732], [1.262, 1.252, 14.732], [5.029, 2.52, 16.053], [2.511, 5.038, 16.069], [1.246, 1.259, 17.42], [3.777, 3.781, 17.42], [1.246, 3.78, 17.42], [3.777, 1.259, 17.42], [2.512, 2.52, 18.773], [5.03, 5.037, 18.789], [3.762, 1.272, 20.111], [1.262, 3.768, 20.111], [3.762, 3.768, 20.111], [1.262, 1.271, 20.111]]}}, {"contact_face": "(110)", "contact_strains_percent": [2.7, -3.2], "area_angstrom2": 38.0, "formula": "C108H24Y14", "electron_barrier_eV": 3.91, "hole_barrier_eV": 1.38, "interface_energy_J_per_m2": 2.95, "k_mesh": [6, 4, 1], "largest_force_eV_per_angstrom": 0.264, "relaxation_settled": true, "thickest_mixed_layer_angstrom": 0.0, "contact_atoms": 38, "contact_atoms_over_3.6_angstrom_from_the_semiconductors": 18, "structure_from_the_learned_potential": {"lattice_angstrom": [[5.035, 0.0, 0.0], [0.0, 7.553, 0.0], [2.519, -1.25, 28.318]], "species": ["H", "H", "H", "H", "Y", "H", "Y", "H", "Y", "Y", "C", "C", "C", "C", "C", "C", "C", "C", "C", "C", "C", "C", "C", "C", "C", "C", "C", "C", "C", "C", "C", "C", "C", "C", "C", "C", "C", "C", "C", "C", "C", "C", "C", "C", "C", "C", "C", "C", "C", "C", "C", "C", "C", "C", "C", "C", "C", "C", "C", "C", "C", "C", "C", "C", "C", "C", "C", "C", "C", "C", "C", "C", "C", "C", "C", "C", "C", "C", "C", "C", "C", "C", "C", "C", "C", "C", "C", "C", "C", "C", "C", "C", "C", "C", "C", "C", "C", "C", "C", "C", "C", "C", "C", "C", "C", "C", "C", "C", "C", "C", "C", "C", "C", "C", "C", "C", "C", "C", "Y", "Y", "H", "Y", "H", "Y", "H", "H", "H", "H", "Y", "Y", "H", "H", "H", "H", "Y", "Y", "H", "H", "H", "H", "Y", "Y", "H", "H", "H", "H"], "cartesian_positions_angstrom": [[2.633, 6.963, -10.068], [2.632, 3.103, -10.069], [4.919, 6.926, -10.066], [4.92, 3.144, -10.067], [3.739, 5.03, -10.06], [1.379, 5.038, -9.874], [3.785, 1.252, -9.268], [1.237, 1.26, -9.215], [1.26, 6.658, -8.352], [1.26, 3.412, -8.353], [2.948, 5.032, -7.138], [4.603, 5.033, -7.139], [2.985, 0.043, -7.054], [4.557, 0.038, -7.053], [4.561, 2.483, -7.061], [2.992, 2.475, -7.053], [2.634, 6.287, -6.262], [4.924, 6.291, -6.256], [2.622, 3.778, -6.266], [4.921, 3.784, -6.263], [4.933, 1.262, -6.21], [2.62, 1.253, -6.21], [1.254, 3.782, -5.434], [1.262, 6.294, -5.438], [1.262, 1.258, -5.422], [3.776, 6.288, -5.263], [3.771, 3.781, -5.264], [3.778, 1.262, -5.217], [1.256, 2.518, -4.501], [1.264, 5.037, -4.511], [1.262, 0.0, -4.503], [3.776, 5.037, -4.407], [3.775, -0.002, -4.399], [3.776, 2.521, -4.394], [2.518, 0.0, -3.561], [2.518, 2.518, -3.561], [2.518, 5.036, -3.561], [0.0, 0.0, -3.561], [0.0, 2.518, -3.561], [0.0, 5.036, -3.561], [2.518, 1.259, -2.67], [2.518, 3.777, -2.67], [2.518, 6.294, -2.67], [0.0, 1.259, -2.67], [0.0, 3.777, -2.67], [5.036, 6.294, -2.67], [3.777, 6.294, -1.78], [3.777, 1.259, -1.78], [3.777, 3.777, -1.78], [1.259, 6.294, -1.78], [1.259, 1.259, -1.78], [1.259, 3.777, -1.78], [3.777, 7.553, -0.89], [3.777, 2.518, -0.89], [3.777, 5.036, -0.89], [1.259, 7.553, -0.89], [1.259, 2.518, -0.89], [1.259, 5.036, -0.89], [0.0, 5.036, 0.0], [0.0, 0.0, 0.0], [0.0, 2.518, 0.0], [2.518, 5.036, 0.0], [2.518, 0.0, 0.0], [2.518, 2.518, 0.0], [0.0, 6.294, 0.89], [0.0, 1.259, 0.89], [0.0, 3.777, 0.89], [2.518, 6.294, 0.89], [2.518, 1.259, 0.89], [2.518, 3.777, 0.89], [1.259, 3.777, 1.78], [1.259, 6.294, 1.78], [1.259, 1.259, 1.78], [3.777, 3.777, 1.78], [3.777, 6.294, 1.78], [3.777, 1.259, 1.78], [1.259, 5.036, 2.67], [1.259, 7.553, 2.67], [1.259, 2.518, 2.67], [3.777, 5.036, 2.67], [3.777, 7.553, 2.67], [3.777, 2.518, 2.67], [2.518, 2.518, 3.561], [2.518, 5.036, 3.561], [2.518, 0.0, 3.561], [5.036, 2.518, 3.561], [5.036, 5.036, 3.561], [5.036, 0.0, 3.561], [2.526, 1.261, 4.444], [5.026, 1.267, 4.45], [2.53, 6.287, 4.452], [5.033, 6.29, 4.444], [2.521, 3.777, 4.453], [5.03, 3.778, 4.456], [1.261, 1.265, 5.284], [1.259, 6.289, 5.29], [1.261, 3.775, 5.3], [3.785, 6.291, 5.39], [3.773, 1.258, 5.39], [3.773, 3.777, 5.402], [1.259, 0.001, 6.108], [1.254, 2.522, 6.156], [1.253, 5.027, 6.158], [3.783, 7.554, 6.309], [3.776, 2.519, 6.334], [3.779, 5.034, 6.335], [0.101, 7.564, 7.101], [2.418, 7.545, 7.099], [2.407, 2.524, 7.151], [2.405, 5.035, 7.154], [0.11, 2.525, 7.159], [0.107, 5.034, 7.159], [0.474, 1.22, 7.947], [0.467, 6.342, 7.942], [2.042, 6.333, 7.953], [2.05, 1.22, 7.944], [2.09, 3.775, 8.031], [0.435, 3.783, 8.031], [3.78, 2.157, 9.251], [3.778, 5.403, 9.253], [3.759, 7.557, 10.114], [1.266, 7.557, 10.156], [3.896, 3.78, 10.762], [1.222, 3.778, 10.956], [2.399, 5.676, 10.961], [2.401, 1.886, 10.96], [0.116, 5.71, 10.964], [0.114, 1.848, 10.967], [3.765, 1.844, 12.774], [3.766, 5.707, 12.775], [2.514, 7.555, 12.713], [2.504, 3.78, 12.76], [5.024, 3.78, 12.782], [4.998, 7.556, 12.744], [1.252, 3.778, 14.608], [1.246, 7.555, 14.61], [5.033, 1.887, 14.609], [5.034, 5.676, 14.609], [2.497, 5.677, 14.61], [2.497, 1.884, 14.61], [3.766, 5.707, 16.445], [3.766, 1.848, 16.445], [2.504, 3.781, 16.453], [2.513, 7.557, 16.505], [4.999, 7.558, 16.477], [5.024, 3.782, 16.431]]}, "structure_relaxed_in_r2scan": {"lattice_angstrom": [[5.035, 0.0, 0.0], [0.0, 7.553, 0.0], [2.516, -1.258, 28.238]], "species": ["H", "H", "H", "H", "Y", "H", "Y", "H", "Y", "Y", "C", "C", "C", "C", "C", "C", "C", "C", "C", "C", "C", "C", "C", "C", "C", "C", "C", "C", "C", "C", "C", "C", "C", "C", "C", "C", "C", "C", "C", "C", "C", "C", "C", "C", "C", "C", "C", "C", "C", "C", "C", "C", "C", "C", "C", "C", "C", "C", "C", "C", "C", "C", "C", "C", "C", "C", "C", "C", "C", "C", "C", "C", "C", "C", "C", "C", "C", "C", "C", "C", "C", "C", "C", "C", "C", "C", "C", "C", "C", "C", "C", "C", "C", "C", "C", "C", "C", "C", "C", "C", "C", "C", "C", "C", "C", "C", "C", "C", "C", "C", "C", "C", "C", "C", "C", "C", "C", "C", "Y", "Y", "H", "Y", "H", "Y", "H", "H", "H", "H", "Y", "Y", "H", "H", "H", "H", "Y", "Y", "H", "H", "H", "H", "Y", "Y", "H", "H", "H", "H"], "cartesian_positions_angstrom": [[2.624, 6.944, -10.05], [2.624, 3.127, -10.049], [4.924, 6.94, -10.047], [4.924, 3.13, -10.047], [3.768, 5.035, -9.994], [1.269, 5.035, -9.888], [3.778, 1.259, -9.162], [1.252, 1.259, -9.226], [1.258, 6.668, -8.359], [1.258, 3.403, -8.359], [2.944, 5.034, -7.146], [4.61, 5.036, -7.146], [2.982, 0.032, -7.066], [4.572, 0.033, -7.067], [4.569, 2.488, -7.067], [2.98, 2.487, -7.066], [2.622, 6.291, -6.258], [4.93, 6.293, -6.258], [2.62, 3.78, -6.256], [4.929, 3.78, -6.257], [4.938, 1.261, -6.224], [2.613, 1.258, -6.224], [1.256, 3.777, -5.43], [1.259, 6.291, -5.431], [1.257, 1.254, -5.428], [3.776, 6.286, -5.266], [3.776, 3.785, -5.266], [3.775, 1.26, -5.233], [1.258, 2.511, -4.502], [1.259, 5.034, -4.504], [1.259, -0.001, -4.501], [3.776, 5.035, -4.41], [3.777, -0.004, -4.404], [3.777, 2.523, -4.404], [2.518, 0.0, -3.561], [2.518, 2.518, -3.561], [2.518, 5.036, -3.561], [0.0, 0.0, -3.561], [0.0, 2.518, -3.561], [0.0, 5.036, -3.561], [2.518, 1.259, -2.67], [2.518, 3.777, -2.67], [2.518, 6.294, -2.67], [0.0, 1.259, -2.67], [0.0, 3.777, -2.67], [5.036, 6.294, -2.67], [3.777, 6.294, -1.78], [3.777, 1.259, -1.78], [3.777, 3.777, -1.78], [1.259, 6.294, -1.78], [1.259, 1.259, -1.78], [1.259, 3.777, -1.78], [3.777, 7.553, -0.89], [3.777, 2.518, -0.89], [3.777, 5.036, -0.89], [1.259, 7.553, -0.89], [1.259, 2.518, -0.89], [1.259, 5.036, -0.89], [0.0, 5.036, 0.0], [0.0, 0.0, 0.0], [0.0, 2.518, 0.0], [2.518, 5.036, 0.0], [2.518, 0.0, 0.0], [2.518, 2.518, 0.0], [0.0, 6.294, 0.89], [0.0, 1.259, 0.89], [0.0, 3.777, 0.89], [2.518, 6.294, 0.89], [2.518, 1.259, 0.89], [2.518, 3.777, 0.89], [1.259, 3.777, 1.78], [1.259, 6.294, 1.78], [1.259, 1.259, 1.78], [3.777, 3.777, 1.78], [3.777, 6.294, 1.78], [3.777, 1.259, 1.78], [1.259, 5.036, 2.67], [1.259, 7.553, 2.67], [1.259, 2.518, 2.67], [3.777, 5.036, 2.67], [3.777, 7.553, 2.67], [3.777, 2.518, 2.67], [2.518, 2.518, 3.561], [2.518, 5.036, 3.561], [2.518, 0.0, 3.561], [5.036, 2.518, 3.561], [5.036, 5.036, 3.561], [5.036, 0.0, 3.561], [2.529, 1.262, 4.45], [5.024, 1.262, 4.451], [2.528, 6.292, 4.451], [5.025, 6.291, 4.451], [2.525, 3.776, 4.451], [5.028, 3.777, 4.449], [1.259, 1.264, 5.288], [1.259, 6.292, 5.292], [1.258, 3.775, 5.297], [3.777, 6.299, 5.398], [3.776, 1.266, 5.398], [3.777, 3.777, 5.393], [1.261, 0.002, 6.122], [1.26, 2.524, 6.153], [1.258, 5.027, 6.15], [3.776, 7.559, 6.317], [3.778, 2.528, 6.324], [3.777, 5.031, 6.319], [0.096, 7.553, 7.112], [2.423, 7.553, 7.114], [2.415, 2.522, 7.144], [2.414, 5.03, 7.142], [0.106, 2.525, 7.146], [0.104, 5.028, 7.144], [0.463, 1.23, 7.951], [0.462, 6.322, 7.951], [2.052, 6.322, 7.951], [2.053, 1.23, 7.952], [2.091, 3.776, 8.034], [0.426, 3.777, 8.039], [3.776, 2.145, 9.249], [3.775, 5.408, 9.248], [3.77, 7.553, 10.11], [1.26, 7.553, 10.042], [3.788, 3.777, 10.778], [1.249, 3.777, 10.889], [2.406, 5.682, 10.937], [2.406, 1.871, 10.937], [0.105, 5.686, 10.94], [0.106, 1.867, 10.941], [3.771, 1.849, 12.771], [3.771, 5.704, 12.772], [2.526, 7.553, 12.711], [2.474, 3.777, 12.732], [5.07, 3.777, 12.735], [5.012, 7.553, 12.717], [1.253, 3.777, 14.566], [1.253, 7.554, 14.567], [5.072, 1.881, 14.566], [5.073, 5.672, 14.567], [2.469, 5.673, 14.566], [2.469, 1.88, 14.566], [3.771, 5.703, 16.361], [3.771, 1.851, 16.361], [2.473, 3.777, 16.398], [2.524, 7.554, 16.426], [5.015, 7.554, 16.421], [5.069, 3.777, 16.396]]}}], "notes_on_the_results": {"notes": ["at hole barriers under 0.59 eV the Fermi level is inside r²SCAN's own valence band, whose holes may hold the barrier up", "the search could add or remove atoms at the chemical potentials given, as if from a reservoir, and the interface energy includes what that gained; had the two crystals been their only source, with pure elements left over, the same cells would give 3.45 J/m², or less if those elements reacted in turn"]}, "run_times": ["structure search with the learned potential PET-MAD, 2 runs (116 to 146 atoms): 721 to 1,587 s each on 16 vCPUs (AMD EPYC).", "r²SCAN relaxation in our DFT code, 2 runs (116 to 146 atoms): 206 to 320 s each on 16 vCPUs (Intel Xeon).", "r²SCAN single point in our DFT code (116 atoms): 163 s on 16 vCPUs (Intel Xeon).", "r²SCAN single point in our DFT code (146 atoms): 103 s on 16 vCPUs (Intel Xeon)."]}